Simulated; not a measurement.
{"formula": "RbKBi2S4", "space_group": "C2", "property": "band gap", "method": {"name": "HSE06, without phonons or spin–orbit coupling, but for the values that name the coupling", "program": "dft", "known_error": "In our tests on 56 compounds of Tl, Pb or Bi, HSE06 without spin–orbit coupling missed the measured gap by 0.5 eV on average, and was usually too wide."}, "notes": ["HSE06's band edges were sought on its k-mesh, at points where the ground state's bands lie at or near their edges, and where its own levels pointed to a narrower gap. So a place that symmetry doesn't fix is usually taken from those bands, and is only rough.", "The change that spin–orbit coupling makes to the gap is from HSE06 made self-consistent with it.", "In our tests on 16 gaps under 4 eV, HSE06 with the coupling was 0.2 eV narrower than measured on average, and it can be 1 eV narrower in an ionic crystal.", "Coordinates of k are in the reciprocal axes of the conventional cell."], "structure": {"cell": {"a": 8.884, "b": 9.09, "c": 7.149, "beta": 121.88}, "sites": [["Rb", "2a", 0, 0, 0], ["K", "2b", 0, 0.7385, 0.5], ["Bi", "2a", 0, 0.459, 0], ["Bi", "2b", 0, 0.2819, 0.5], ["S", "4c", 0.2073, 0.4609, 0.4675], ["S", "4c", 0.2078, 0.2794, 0.9703]], "relaxed_in": "r²SCAN+rVV10", "starting_structure": "a calculated one from the Open Quantum Materials Database"}, "values": {"band_gap_eV": 2.25, "gap_type": "indirect", "valence_top_at": "zone-boundary point k = (0, 1, 0)", "conduction_bottom_at": "near k = (0.97, 0, −0.55)", "least_direct_gap_eV": 2.4, "least_direct_gap_at": "near k = (0.06, 1, −0.21)", "band_gap_with_spin_orbit_eV": 1.86, "gap_type_with_spin_orbit": "direct, or nearly so", "least_direct_gap_with_spin_orbit_eV": 1.86}, "ground_state": {"method": "r²SCAN+rVV10", "program": "dft", "energy_above_hull_meV_per_atom": 61, "band_gap_eV": 1.81, "band_gap_with_spin_orbit_eV": 1.46, "magnetic_order": "none"}, "run_times": {"this_property": ["HSE06 single point with band energies, 2 runs (8 atoms): 17 s (16 k-points, bands at 4 k-points) and 23 s (36 k-points, bands at 6 k-points) on 16 vCPUs (Intel Xeon).", "HSE06+SOC single point with band energies (8 atoms, 16 k-points, bands at 4 k-points): 1.8 min on 16 vCPUs (Intel Xeon).", "Together these used 39 vCPU-minutes."]}}